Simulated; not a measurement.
{"formula": "CaCdCoF6", "space_group": "P-31c", "property": "magnetic ground state among collinear orders", "method": {"name": "r²SCAN+U (U = 2.3 eV on Co)", "program": "dft", "known_error": "On oxides and halides with a U in our tests, it told rightly whether a magnet has a net moment or is an antiferromagnet in 158 of 184, missed measured ordered moments by 0.3 μB on average, and gave an order to 10 of 11 that really have none. Its competing phases and elements may have used any of our builds. Put on one zero, their energies agreed within 0.13 meV per atom in nine of ten, but about one magnetic run in fifty ended in another state."}, "notes": ["The moments are spins alone, and a site's is that within a sphere whose radius is about 0.4 of its atom's shortest bond.", "In our tests on five chlorides and bromides, the gap in r²SCAN with a U was up to 1.5 eV too narrow. We have tested no fluoride, whose gap may be several eV too narrow."], "caution": "Some of these results are doubtful; see the notes after them.", "structure": {"cell": {"a": 5.599, "c": 9.16}, "sites": [["Ca", "2c", "1/3", "2/3", 0.25], ["Cd", "2b", 0, 0, 0], ["Co", "2d", "2/3", "1/3", 0.25], ["F", "12i", 0.0274, 0.3528, 0.6312]], "relaxed_in": "r²SCAN+U (U = 2.3 eV on Co)", "starting_structure": "a calculated one from the Alexandria database"}, "values": {"magnetic_order": "antiferromagnetic", "kind_of_order_is_decided_in_this_method": false, "net_moment_μB_per_formula_unit": 0.0, "site_moments_μB": {"Co": [2.65, -2.65]}, "list_of_orders": [{"order": "spins opposed in 2/3 of the Co–Co pairs at 5.60 Å", "energy_meV_per_magnetic_atom": -0.4}, {"order": "spins opposed in 7/12 of the Co–Co pairs at 5.60 Å", "energy_meV_per_magnetic_atom": -0.3}, {"order": "the ground state's order (spins opposed in half of the Co–Co pairs at 5.60 Å)", "energy_meV_per_magnetic_atom": -0.3}, {"order": "spins opposed in 1/4 of the Co–Co pairs at 5.60 Å", "energy_meV_per_magnetic_atom": -0.2}, {"order": "parallel spins", "energy_meV_per_magnetic_atom": 0}]}, "ground_state": {"method": "r²SCAN+U", "program": "dft", "energy_above_hull_meV_per_atom": 71}, "notes_on_the_results": {"notes": ["By their coarse meshes of k-points, the list's energies can be several meV off.", "The lowest orders that were compared lie within 1 meV per magnetic atom of each other, so in this method the crystal would order only below about 10 K, if at all, unless other pairs of spins couple more strongly.", "The magnetic order is undecided, since the lowest states are too close to rank with confidence. One of them has a net moment of 3.0 μB per formula unit, and the values are for another. Spins are opposed in half of the Co–Co pairs at 5.60 Å and in all at 7.92 Å. The spins form alternating (001) layers, 4.6 Å apart.", "This is the lowest state found from seven collinear starts. The list's distances and energies, per Co, are from rougher runs with fewer k-points, on the structure relaxed from parallel spins. With the full k-points, and relaxed only where that promised a gain, this state lies 0.3 meV per Co below parallel spins. Relaxing this order promised next to no gain, so its structure is the one to which the parallel start relaxed. The order that is lowest in the list has no final run to set against this one, so the pattern of the opposed spins is in doubt. The gap depends on the order: in r²SCAN+U and on the same k-points, another state, with a net moment of 3.0 μB per formula unit, has a gap that is 0.08 eV narrower. The list leaves out the state without moments, which lies at +2886.", "The electrons with a U may settle in several states, and this is the lowest that a search found in this cell."]}}